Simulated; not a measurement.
{"formula": "Y4C7", "space_group": "P2_1/c", "property": "orbital make-up of the electronic states", "method": {"name": "r²SCAN, with Löwdin's projections of the states", "program": "our DFT code", "known_error": "In our tests on 61 crystals, our DFT code and VASP agreed within 0.05 eV on a centre and 1 point on a share nine times in ten, but another choice of orbitals often changes a share by 10 to 60% of itself, and typically moves a centre by 0.1 eV, or by 0.3 for an early metal's d and 0.7 for a metal's p."}, "notes": ["Our DFT code projects the states on free atoms' orbitals, made orthogonal by Löwdin's method, and our own script averages over energy, so counts and shares are approximate.", "A shell's centre is the mean energy of the middle 80% of its filled states, over all its element's atoms, and its marks are the means around their 10% and 90% points. Its count includes its share of the bonds, so a formally empty shell has one too.", "Energies are from the valence-band top, and states are counted down to −17 eV. A shell may have gaps between its marks, so its centre is a mean and needn't be a level. Weight in a distant band can pull a mark far out, and the centre too.", "The shares of the highest filled and the lowest empty state are means over any states that are degenerate with them. Those within 0.3 eV can differ, since a flatter band nearby can outweigh that state.", "The rest of the states lies in shells that aren't named, such as most elements' outer s, or in no orbital, as between the atoms. Most metals' empty p shells aren't projected on, so their neighbours' counts and shares take in part of that weight.", "The d shell of Y is wide enough to take in part of the neighbours' states, so its weight in the filled states can be too high.", "The remaining notes are on the crystal's structure and ground state.", "In an intermetallic compound, boride, carbide or silicide of a transition metal, the gap in r²SCAN can be too wide as well as too narrow."], "structure": {"cell": {"a": 3.708, "b": 12.607, "c": 13.778, "beta": 98.74}, "sites": [["Y", "4e", 0.1247, 0.0392, 0.3817], ["Y", "4e", 0.1326, 0.1959, 0.7896], ["Y", "4e", 0.2642, 0.7373, 0.4924], ["Y", "4e", 0.3008, 0.015, 0.1077], ["C", "4e", 0.1674, 0.6405, 0.3243], ["C", "4e", 0.2084, 0.1169, 0.95], ["C", "4e", 0.2456, 0.1101, 0.5484], ["C", "4e", 0.3033, 0.6515, 0.243], ["C", "4e", 0.3749, 0.671, 0.1521], ["C", "4e", 0.4099, 0.5837, 0.7714], ["C", "4e", 0.4147, 0.1043, 0.6396]], "relaxed_in": "r²SCAN", "starting_structure": "a calculated one from the Materials Project"}, "values": {"filled_shells": {"Y 4d": {"electrons_per_atom": 1.7, "centre_eV": -3.01, "lower_mark_eV": -9.0, "upper_mark_eV": -0.6}, "C 2p": {"electrons_per_atom": 3.2, "centre_eV": -3.97, "lower_mark_eV": -10.6, "upper_mark_eV": -0.8}}, "shares_within_0.3_eV_of_the_valence_band_top_percent": {"C 2p": 71, "Y 4d": 25, "the rest": 4}, "shares_within_0.3_eV_of_the_conduction_band_bottom_percent": {"Y 4d": 73, "C 2p": 23, "the rest": 4}, "shares_of_the_highest_filled_state_percent": {"C 2p": 81, "Y 4d": 13, "the rest": 6}, "shares_of_the_lowest_empty_state_percent": {"Y 4d": 74, "C 2p": 22, "the rest": 4}}, "ground_state": {"method": "r²SCAN", "program": "our DFT code", "energy_above_hull_meV_per_atom": 0, "magnetic_order": "none"}, "run_times": {"this_property": ["Our DFT code, r²SCAN single point with density of states (44 atoms, 72 k-points, 300-point k-mesh for the density of states): 1.8 min on 16 vCPUs (AMD EPYC)."]}}